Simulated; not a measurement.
{"formula": "Ni4GeSi3", "space_group": "P2_1/m", "property": "surface energy and work function", "of": {"face": "(1 0 0)", "terminations": ["half a plane of GeSi, with 2 Si at 0.70 Å beneath it as cut", "half a plane of GeSi, with 4 Ni at 0.95 Å beneath it as cut"]}, "method": {"name": "r²SCAN on a slab", "program": "dft", "known_error": "In our r²SCAN tests, work functions were 0.2 eV too low on average and up to 0.7 (37 faces of 16 crystals), and five elements' mean surface energies within 21% of measurement; compounds' are untested."}, "notes": ["The slab has no spin, so any moment that Ni would take up at the face is left out.", "The surface stress is rough: in our test on one face of a metal, it went from 0.8 to 1.9 N/m with the mesh and the thickness.", "The cut leaves half of one plane on each side, and a face that ends in a whole plane can have very different values.", "The cut breaks 23.8 Ni–Si (2.26 to 2.44 Å), 10.6 Ni–Ni (2.60 to 2.76 Å), 7.9 Ni–Ge (2.32 to 2.44 Å) and 5.3 Ge–Si (2.71 Å) bonds per nm², for the two new faces together.", "The slab's two sides differ, so its energy and stress are their means, and any pair of numbers is in the order of the terminations.", "The slab is bare and stoichiometric. A learned potential (PET-OMat) chose its cut and starting positions, from which r²SCAN relaxed it, with its middle held. A reconstruction may have been missed, and no other thickness was tried."], "values": {"mean_surface_energy_J_per_m2": 2.17, "work_function_eV": [4.76, 4.77], "mean_tensile_surface_stress_averaged_over_directions_N_per_m": 2.7, "outer_atoms_move_out_from_slab_middle_A": [{"Si": -0.19, "Ge": 0.1}, {"Si": -0.32, "Ge": -0.12}]}, "structure": {"cell": {"a": 5.175, "b": 3.358, "c": 11.275, "beta": 90.07}, "sites": [["Ni", "2e", 0.0057, 0.25, 0.0925], ["Ni", "2e", 0.0125, 0.25, 0.592], ["Ni", "2e", 0.4964, 0.25, 0.6533], ["Ni", "2e", 0.5126, 0.25, 0.1521], ["Ge", "2e", 0.1838, 0.25, 0.2921], ["Si", "2e", 0.183, 0.25, 0.7939], ["Si", "2e", 0.6801, 0.25, 0.9586], ["Si", "2e", 0.6818, 0.25, 0.4604]], "relaxed_in": "r²SCAN", "starting_structure": "an ordered model of a disordered alloy, made by putting other elements into a structure from the Materials Project or the Crystallography Open Database and relaxing it with the learned potential PET-OMat", "slab": {"atoms": 64, "thickness_A": 10.4, "surface_cell": {"a": 6.72, "b": 11.28, "gamma": 90.0}}}, "ground_state": {"method": "r²SCAN", "program": "dft", "energy_above_hull_meV_per_atom": 23, "magnetic_order": "none"}, "notes_on_the_results": {"notes": ["Another cut of this face gives 2.23 J/m², as the mean of its two sides.", "Another cut of this face gives 2.29 J/m²."]}, "run_times": {"this_property": ["The learned potential PET-OMat, first guess at the structure, which DFT may not use (16 atoms): 12 s on 4 vCPUs (AMD EPYC).", "The learned potential PET-OMat, screening and relaxations of candidate slabs, 3 runs (at most 112 atoms): from 63 s (1 face) to 3.0 min (14 faces) on 16 vCPUs, summing to 5.3 min.", "r²SCAN relaxation in a fixed cell, 5 runs (cell with vacuum): from 28 s (32 atoms, 44 k-points, 5 steps) to 2.9 min (64 atoms, 24 k-points, 8 steps) on 16 vCPUs (AMD EPYC), summing to 6.2 min.", "r²SCAN single point, 8 runs: from 24 s (16 atoms, 1,105 k-points) to 1.8 min (32 atoms, 99 k-points, cell with vacuum) on 16 vCPUs (AMD EPYC), summing to 8.8 min.", "r²SCAN single point (16 atoms, 1,265 k-points): 3.2 min on 4 vCPUs (Intel Xeon 6975P-C).", "Together these used 5.6 vCPU-hours.", "These runs were for 5 cuts of its faces together."]}}